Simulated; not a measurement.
{"formula": "KAgSeCl6", "space_group": "P312", "property": "refractive index and optical absorption", "method": {"name": "r²SCAN+rVV10 by independent particles, moved to HSE06's gap, without excitons, local fields, phonons or spin–orbit coupling", "program": "dft", "known_error": "In our tests on 54 crystals with direct gaps over 1.2 eV, it missed the refractive index measured below the gap by 3% on average, while Abbe numbers were about a quarter too high, and absorption near the edge was often only half the measured."}, "notes": ["The onsets share the error of HSE06's gap. In our tests on 80 compounds of Cu or Ag, HSE06 missed the measured gap by 0.35 eV on average, and was usually too narrow.", "Coordinates of k are in the reciprocal axes of the conventional cell.", "The remaining notes are on the crystal's structure and ground state.", "r²SCAN+rVV10 puts Cu's and Ag's filled d levels too high, so such a compound's gap is typically 1 to 2 eV too narrow, and can close."], "caution": "Some of these results are doubtful; see the notes after them.", "structure": {"cell": {"a": 6.787, "c": 6.373}, "sites": [["K", "1a", 0, 0, 0], ["Ag", "1d", "1/3", "2/3", 0.5], ["Se", "1f", "2/3", "1/3", 0.5], ["Cl", "6l", 0.3859, 0.0328, 0.7202]], "relaxed_in": "r²SCAN+rVV10", "starting_structure": "a calculated one from the Alexandria database"}, "values": {"refractive_index_at_long_wavelengths": 2.03, "electronic_permittivity": 4.1, "refractive_index_at_589_nm": 2.14, "refractive_index_at_589_nm_by_polarisation": {"across c": 2.17, "along c": 2.06}, "birefringence_at_long_wavelengths": 0.076, "birefringence_at_589_nm": 0.113, "abbe_number": 11, "onset_of_direct_absorption_at_1_per_μm_eV": 3.2, "onset_above_band_gap_eV": 0.02, "onset_of_direct_absorption_at_10_per_μm_eV": 3.4, "direct_absorption_at_589_nm_per_μm": 0, "efficiency_of_an_ideal_solar_cell_0.5_μm_thick_by_direct_absorption_percent": 2.7}, "ground_state": {"method": "r²SCAN+rVV10", "program": "dft", "energy_above_hull_meV_per_atom": 66, "magnetic_order": "none"}, "notes_on_the_results": {"notes": ["Every transition is moved up by 1.05 eV, which makes the least direct gap 3.19 eV, as in HSE06. That is also its band gap, to within 0.02 eV.", "The transition across r²SCAN+rVV10's least direct gap, at a point near k = (0.33, 0.33, 0.25), is weak: its Kane energy 2|p|²/m is 0.02 eV, as a mean over polarisations (0.04 across c and 0.00 along c). The first transition at that point whose mean Kane energy is 1 eV or more lies 1.09 eV higher.", "Some polarisation reaches 1 per μm at 3.19 eV, and at 3.54 eV all of them do, a spread of 0.35 eV. By axis, it is first reached at 3.19 eV across c and 3.54 eV along c.", "Up to 10 eV, the mean ε₂, smoothed by 0.1 eV, has peaks of 2.2 at 3.5 eV, 7.2 at 4.4 eV and 7.5 at 6.3 eV.", "Sunlight (AM1.5G) offers 1.1 mA/cm² above the band gap of 3.18 eV, of which a film 500 nm thick on a mirror, with no reflection at its front, absorbs 1.0. With only the radiative loss of a perfect absorber with that gap, a film's efficiency would be 2.7%.", "Spin–orbit coupling, which is left out, narrows the least direct gap by 0.17 eV, and may move the onsets by as much.", "The remaining notes are on the crystal's structure and ground state.", "The crystal's relaxation began in space group C2 with 9 atoms in the primitive cell, and ended within 0.03 Å of the higher symmetry of space group P312."]}, "run_times": {"this_property": ["HSE06 single point with band energies (9 atoms, 32 k-points, bands at 5 k-points): 20 s on 16 vCPUs (Intel Xeon).", "r²SCAN+rVV10 single point with independent-particle optics (9 atoms, 64 k-points, 89 bands, k·p interpolation between the k-points): 38 s on 4 vCPUs (Intel Xeon).", "r²SCAN+rVV10 single point with independent-particle optics (9 atoms, 64 k-points, 1 k-point for the optics, 18 empty bands): 31 s on 4 vCPUs (Intel Xeon).", "Together these used 9.9 vCPU-minutes."]}}